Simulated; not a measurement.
{"formula": "Fr2PdPo2", "space_group": "Immm", "property": "electric field gradients and quadrupole couplings", "method": {"name": "r²SCAN+rVV10", "program": "dft", "known_error": "In our tests on 74 crystals, 83 quadrupole couplings of various elements lay typically 10% from the measured ones, and within 25% four times in five, though small ones can be far off."}, "notes": ["The gradients are for atoms at rest. Vzz is the tensor's principal value of largest size.", "Spin–orbit coupling is left out, which can move the gradients at and beside Po. In our tests it moved some heavy elements' by next to nothing, and Bi's in Bi₂Se₃ by over half.", "We haven't compared a gradient at Fr and Po with measurement, so the known error doesn't cover it.", "The remaining notes are on the crystal's structure and ground state.", "Nearly all the compounds of Fr and Po from which the hull is built are copies of like elements' compounds, so a missing competing phase is likelier than usual.", "The ground state's two gaps alone don't show whether spin–orbit coupling has inverted the bands.", "Without spin–orbit coupling, the gap in r²SCAN+rVV10 of a compound of Pb, Bi or Po can be far wider than the real one, as it is in PbTe and Bi₂Te₃.", "With spin–orbit coupling a gap in r²SCAN+rVV10 is usually too narrow, unless the bands are inverted, so it needn't be nearer the real one than the gap without."], "structure": {"cell": {"a": 4.183, "b": 8.573, "c": 11.635}, "sites": [["Fr", "4i", 0, 0, 0.3001], ["Pd", "2b", 0, 0.5, 0.5], ["Po", "4g", 0, 0.2093, 0]], "relaxed_in": "r²SCAN+rVV10", "starting_structure": "a guess, made by putting other elements into another crystal's structure, with its cell estimated from like compounds, by learned potentials and a fit to DFT's volumes"}, "values": {"sites": {"Fr": {"Vzz_1e21_V_per_m2": 18.2, "asymmetry": 0.59, "Vzz_axis": "along a"}, "Pd": {"Vzz_1e21_V_per_m2": null}, "Po": {"Vzz_1e21_V_per_m2": -70.4, "asymmetry": 0.11}}}, "ground_state": {"method": "r²SCAN+rVV10", "program": "dft", "energy_above_hull_meV_per_atom": 0, "magnetic_order": "none"}, "notes_on_the_results": {"notes": ["In 10²¹ V/m², Vzz comes out as −3.87 (asymmetry 0.37) at Pd. That isn't given as a value, since it's what is left of large parts that cancel, on which our codes have disagreed."]}, "run_times": {"this_property": ["r²SCAN+rVV10 single point with electric field gradients (5 atoms, 288 k-points): 43 s on 4 vCPUs (Intel Xeon)."]}}